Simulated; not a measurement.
{"formula": "La5Ga2Sb", "space_group": "I4/mcm", "property": "plasma frequency and Fermi velocity", "method": {"name": "r²SCAN", "program": "The DFT code and BoltzTraP2 26.3.1", "known_error": "In our tests on 28 metals, its plasma frequencies missed the measured ones by 13% in the median and were mostly too high, most of all in the magnets Fe and FeSn, at 1.7 and 2.6 times the measured."}, "notes": ["BoltzTraP2 interpolated the bands from 728 irreducible k-points. The sums over the Fermi surface are at 300 K, without spin–orbit coupling. The plasma frequency is Drude's, unscreened. All electrons are taken to have one mean free path λ, which isn't calculated. Correlations that make electrons heavier are left out.", "These are the figures of the magnetic order that is given, and can change much with that order.", "The remaining notes are on the crystal's structure and ground state.", "r²SCAN can give a metal moments that are too large, or that the real one lacks, and can choose the wrong order."], "structure": {"cell": {"a": 8.473, "c": 13.788}, "sites": [["La", "4c", 0, 0, 0], ["La", "16l", 0.1657, 0.6657, 0.1453], ["Ga", "8h", 0.3731, 0.8731, 0], ["Sb", "4a", 0, 0, 0.25]], "relaxed_in": "r²SCAN", "starting_structure": "a calculated one from the Alexandria database"}, "values": {"plasma_frequency_eV": 1.68, "rms_fermi_velocity_1e5_m_per_s": 2.09, "resistivity_times_mean_free_path_1e-16_ohm_m2": 39.6, "lowest_plasma_frequency_eV": 1.56, "highest_plasma_frequency_eV": 1.91, "resistivity_times_mean_free_path_along_best_axis_1e-16_ohm_m2": 32.0, "resistivity_times_mean_free_path_along_worst_axis_1e-16_ohm_m2": 44.8, "spin_polarisation_of_current_percent": 11}, "ground_state": {"method": "r²SCAN", "program": "dft", "energy_above_hull_meV_per_atom": 9, "magnetic_order": "ferromagnetic"}, "notes_on_the_results": {"notes": ["The plasma frequency is 1.56 eV in the ab plane and 1.91 along c, with a root mean square of 1.68.", "The resistivity times λ is 44.8 × 10⁻¹⁶ Ω m² in the ab plane and 32.0 along c, with a harmonic mean of 39.6.", "The mean plasma frequency is 1.25 eV for the majority spin and 1.12 eV for the minority spin, which add in squares. In these sums the two spins have 0.51 and 0.25 states per eV and atom, with root-mean-square velocities of 1.90 and 2.43 × 10⁵ m/s. With one relaxation time, the current's spin polarisation is 11%, in favour of the majority spin."]}, "run_times": {"this_property": ["r²SCAN single point with band energies, 9 runs (16 atoms, 200 k-points, spin-polarised): from 54 s (bands at 50 k-points) to 4.5 min (bands at 320 k-points) on 16 vCPUs, summing to 20 min.", "BoltzTraP2, band interpolation and Boltzmann transport, 5 runs (16 atoms): from 3 s (22 bands, 22 irreducible k-points) to 13 s (23 bands, 728 irreducible k-points) on 4 vCPUs (AMD EPYC), summing to 30 s.", "Together these used 5.3 vCPU-hours."]}}